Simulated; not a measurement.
{"formula": "LuTa7O19", "space_group": "P-6c2", "property": "electric field gradients and quadrupole couplings", "method": {"name": "r²SCAN", "program": "dft", "known_error": "In our tests on 74 crystals, 83 quadrupole couplings of various elements lay typically 10% from the measured ones, and within 25% four times in five, though small ones can be far off."}, "notes": ["The gradients are for atoms at rest. Vzz is the tensor's principal value of largest size. A coupling is the size of eQVzz/h, for the isotope's tabulated quadrupole moment Q (Stone, IAEA, INDC(NDS)-0833, 2021). A site's number counts its element's sites in the structure's order.", "Spin–orbit coupling is left out, which can move the gradients at and beside Lu and Ta. In our tests it moved some heavy elements' by next to nothing, and Bi's in Bi₂Se₃ by over half.", "The remaining notes are on the crystal's structure and ground state.", "In a wide-gap oxide of Ti, V, Nb, Ta, Mo or W, the gap in r²SCAN is typically 0 to 15% below the measured edge of absorption, by our tests.", "With spin–orbit coupling a gap in r²SCAN is usually too narrow, so it needn't be nearer the real one than the gap without."], "caution": "Some of these results are doubtful; see the notes after them.", "values": {"sites": {"Lu": {"Vzz_1e21_V_per_m2": 4.0, "asymmetry": 0.0, "isotope": "175Lu", "quadrupole_coupling_size_MHz": 338, "highest_NQR_line_MHz": 72.4}, "Ta1": {"Vzz_1e21_V_per_m2": 5.81, "asymmetry": 0.0, "isotope": "181Ta", "quadrupole_coupling_size_MHz": 445, "highest_NQR_line_MHz": 95.4}, "Ta2": {"Vzz_1e21_V_per_m2": 30.0, "asymmetry": 0.3, "isotope": "181Ta", "quadrupole_coupling_size_MHz": 2299, "highest_NQR_line_MHz": 488}, "O1": {"Vzz_1e21_V_per_m2": -0.84, "asymmetry": 0.0, "Vzz_axis": "along c", "isotope": "17O", "quadrupole_coupling_size_MHz": 0.523, "highest_NQR_line_MHz": 0.157}, "O2": {"Vzz_1e21_V_per_m2": -2.37, "asymmetry": 0.0, "Vzz_axis": "along c", "isotope": "17O", "quadrupole_coupling_size_MHz": 1.47, "highest_NQR_line_MHz": 0.44}, "O3": {"Vzz_1e21_V_per_m2": -2.42, "asymmetry": 0.94, "Vzz_axis": "at right angles to c", "isotope": "17O", "quadrupole_coupling_size_MHz": 1.5, "highest_NQR_line_MHz": 0.4}, "O4": {"Vzz_1e21_V_per_m2": -2.13, "asymmetry": 0.27, "Vzz_axis": "at 82° to its shortest bond (to Ta)", "isotope": "17O", "quadrupole_coupling_size_MHz": 1.32, "highest_NQR_line_MHz": 0.39}, "O5": {"Vzz_1e21_V_per_m2": 2.74, "asymmetry": 0.38, "Vzz_axis": "at 13° to its shortest bond (to Ta)", "isotope": "17O", "quadrupole_coupling_size_MHz": 1.7, "highest_NQR_line_MHz": 0.496}}}, "structure": {"cell": {"a": 6.202, "c": 19.881}, "sites": [["Lu", "2a", 0, 0, 0], ["Ta", "2c", "1/3", "2/3", 0], ["Ta", "12l", 0.0268, 0.333, 0.1556], ["O", "4g", 0, 0, 0.1314], ["O", "4h", "1/3", "2/3", 0.1654], ["O", "6k", 0.0457, 0.2909, 0.25], ["O", "12l", 0.0963, 0.3742, 0.0554], ["O", "12l", 0.4206, 0.0869, 0.6531]], "relaxed_in": "r²SCAN", "starting_structure": "a calculated one from the Materials Project"}, "ground_state": {"method": "r²SCAN", "program": "dft", "energy_above_hull_meV_per_atom": 5, "magnetic_order": "none"}, "notes_on_the_results": {"notes": ["By Löwdin's projections, O2's p orbital along the axis of Vzz holds 1.71 electrons, and the two across it 1.63 each on average; O3's p orbital along the axis of Vzz holds 1.67 electrons, and the two across it 1.62 each on average; O5's p orbital along the axis of Vzz holds 1.59 electrons, and the two across it 1.68 each on average. These counts move charge from anions to cations, so they compare only between sites with like neighbours, and to about 0.03 electron. In our tests an imbalance of under 0.2 electron followed the gradient poorly.", "Where the asymmetry is near 1, Vzz's sign and axis say little.", "The remaining notes are on the crystal's structure and ground state.", "The ground state's band edges weren't searched for again with spin–orbit coupling, so its gap with that may be too wide."]}, "run_times": {"this_property": ["r²SCAN single point with electric field gradients (54 atoms, 72 k-points): 32 s on 16 vCPUs (AMD EPYC).", "r²SCAN single point (54 atoms, 72 k-points): 51 s on 16 vCPUs (AMD EPYC).", "Together these used 22 vCPU-minutes."]}}